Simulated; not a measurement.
{"formula": "C14H15N5S2", "space_group": "P-1", "property": "relaxed structure and formation energy", "method": {"name": "r²SCAN+rVV10", "program": "dft", "known_error": "On molecular and organic crystals with hydrogen in our tests, none with a Hubbard U, it put 14 formation energies 0.1 eV per atom below their measured enthalpies, and made volumes 5% too small, on average. Its competing phases and elements may have used any of our builds. Put on one zero, their energies agreed within 0.13 meV per atom in nine of ten, but about one magnetic run in fifty ended in another state."}, "notes": ["The hull is built from a list of measured and predicted phases of these elements, in the same method. Most of those were relaxed by a learned potential and then loosely by DFT, which in a few left the potential's cell as it was.", "The formation energy leaves out zero-point energy, which matters with so much hydrogen, and in our tests those of compounds rich in N–H bonds lay 0.06 to 0.19 eV per atom below their measured enthalpies.", "The cohesive energy is relative to free atoms, and not to free molecules.", "An organic compound can lie far above the hull and still keep, since its bonds change only over high barriers.", "The groups are judged by their atoms' distances, and leave out bonds to metals.", "A label such as C1 counts that element's sites, in the structure's order.", "The formation energy is relative to graphite, H₂ molecules, N₂ molecules and orthorhombic S₈.", "Our list of phases has no other structure of this formula, so none was compared.", "In a crystal of molecules, the gap in r²SCAN+rVV10 was typically 35 to 45% narrower than by G₀W₀ in our tests."], "structure": {"cell": {"a": 6.905, "b": 7.798, "c": 14.072, "alpha": 106.81, "beta": 89.43, "gamma": 95.58}, "sites": [["C", "2i", 0.0319, 0.4115, 0.338], ["C", "2i", 0.0485, 0.159, 0.4025], ["C", "2i", 0.1291, 0.269, 0.3472], ["C", "2i", 0.1293, 0.8084, 0.552], ["C", "2i", 0.1461, 0.5541, 0.6161], ["C", "2i", 0.1645, 0.7579, 0.1911], ["C", "2i", 0.2262, 0.6662, 0.5616], ["C", "2i", 0.2178, 0.8792, 0.893], ["C", "2i", 0.224, 0.0081, 0.8422], ["C", "2i", 0.2627, 0.0987, 0.04], ["C", "2i", 0.2598, 0.2287, 0.9894], ["C", "2i", 0.252, 0.4011, 0.6264], ["C", "2i", 0.2751, 0.4239, 0.0427], ["C", "2i", 0.4497, 0.6876, 0.2687], ["H", "2i", 0.096, 0.4981, 0.2957], ["H", "2i", 0.0593, 0.6844, 0.1333], ["H", "2i", 0.0933, 0.792, 0.2628], ["H", "2i", 0.1264, 0.0492, 0.4098], ["H", "2i", 0.1944, 0.8931, 0.509], ["H", "2i", 0.1539, 0.2914, 0.6387], ["H", "2i", 0.223, 0.883, 0.1769], ["H", "2i", 0.2691, 0.2456, 0.3127], ["H", "2i", 0.1946, 0.7371, 0.8532], ["H", "2i", 0.2124, 0.9701, 0.7618], ["H", "2i", 0.27, 0.4784, 0.9116], ["H", "2i", 0.2817, 0.139, 0.1201], ["H", "2i", 0.2792, 0.6712, 0.013], ["H", "2i", 0.3388, 0.3459, 0.5617], ["H", "2i", 0.3646, 0.6409, 0.5254], ["N", "2i", 0.2418, 0.9239, 0.9917], ["N", "2i", 0.245, 0.1832, 0.8906], ["N", "2i", 0.2663, 0.5347, 0.9861], ["N", "2i", 0.2955, 0.4622, 0.1386], ["N", "2i", 0.319, 0.6436, 0.1925], ["S", "2i", 0.415, 0.4945, 0.7336], ["S", "2i", 0.4774, 0.8874, 0.3527]], "relaxed_in": "r²SCAN+rVV10", "before_relaxation": {"source": "a measured one from the Crystallography Open Database", "space_group": "P-1", "cell": {"a": 7.233, "b": 7.904, "c": 14.097, "alpha": 105.72, "beta": 91.37, "gamma": 93.86}, "sites": [["C", "2i", 0.0147, 0.4125, 0.3416], ["C", "2i", 0.0455, 0.1599, 0.4], ["C", "2i", 0.1147, 0.2747, 0.3509], ["C", "2i", 0.1254, 0.8188, 0.5605], ["C", "2i", 0.1567, 0.5625, 0.6175], ["C", "2i", 0.1578, 0.7506, 0.1927], ["C", "2i", 0.225, 0.6814, 0.5692], ["C", "2i", 0.2401, 0.8979, 0.8945], ["C", "2i", 0.2447, 0.0263, 0.8459], ["C", "2i", 0.2602, 0.1056, 0.0408], ["C", "2i", 0.2615, 0.236, 0.9921], ["C", "2i", 0.2656, 0.4115, 0.6271], ["C", "2i", 0.2742, 0.4272, 0.0464], ["C", "2i", 0.4379, 0.6792, 0.2697], ["H", "2i", 0.0632, 0.4895, 0.3074], ["H", "2i", 0.064, 0.6869, 0.1445], ["H", "2i", 0.1054, 0.7834, 0.2565], ["H", "2i", 0.1136, 0.0677, 0.4066], ["H", "2i", 0.1742, 0.8978, 0.5275], ["H", "2i", 0.1834, 0.3167, 0.6376], ["H", "2i", 0.2037, 0.8548, 0.1756], ["H", "2i", 0.2302, 0.2604, 0.3235], ["H", "2i", 0.2296, 0.7804, 0.8577], ["H", "2i", 0.2398, 0.9934, 0.7773], ["H", "2i", 0.2632, 0.4992, 0.9269], ["H", "2i", 0.2664, 0.1381, 0.1094], ["H", "2i", 0.2808, 0.651, 0.0171], ["H", "2i", 0.3325, 0.3661, 0.5678], ["H", "2i", 0.3408, 0.6686, 0.5419], ["N", "2i", 0.2501, 0.935, 0.9925], ["N", "2i", 0.2561, 0.1969, 0.8941], ["N", "2i", 0.2725, 0.5391, 0.9901], ["N", "2i", 0.2869, 0.4591, 0.141], ["N", "2i", 0.3098, 0.6393, 0.1951], ["S", "2i", 0.4265, 0.4998, 0.7327], ["S", "2i", 0.4664, 0.8726, 0.3534]]}}, "values": {"formation_energy_eV_per_atom": 0.017, "energy_above_hull_meV_per_atom": 237, "cohesive_energy_eV_per_atom": 4.79, "band_gap_eV": 2.13, "gap_is_direct": false, "least_direct_gap_eV": 2.17, "density_g_per_cm3": 1.46, "volume_Å3_per_atom": 10.02, "magnetic_order": "none", "covalent_groups_of_non_metals_per_formula_unit": {"C14H15N5S2": 1}, "dimensions_of_bonding": 0, "is_polar": false, "nearest_neighbours_Å": {"H–N": 1.01, "C–H": 1.08, "C–N": 1.3, "C–C": 1.39, "C–S": 1.66}, "neighbours": {"C1, C2, C3, C4 and C7": "1 H at 1.08 to 1.09 Å and 2 C at 1.39 to 1.40 Å (C–C–C 120 to 121°)", "C5": "3 C (1 at 1.39, 1 at 1.40 and 1 at 1.50 Å)", "C6": "3 H at 1.09 Å and 1 N at 1.46 Å", "C8, C9 and C10": "1 H at 1.08 to 1.09 Å, 1 N at 1.33 to 1.34 Å and 1 C at 1.39 to 1.40 Å (N–C–C 121 to 122°)", "C11": "1 N at 1.33 Å and 2 C at 1.40 and 1.48 Å", "C12": "2 H at 1.09 Å (108° apart), 1 C at 1.50 Å and 1 S at 1.82 Å (C–C–S 106°)", "C13": "2 N at 1.30 and 1.34 Å (129° apart) and 1 C at 1.48 Å", "C14": "1 N at 1.35 Å and 2 S at 1.66 and 1.77 Å", "H1, H2, H3, H4, H5, H6, H7, H8, H9, H10, H12, H14 and H15": "1 C at 1.08 to 1.09 Å", "H11": "1 N at 1.01 Å, facing 1 S at 2.72 Å (N–H···S 148°), with 1 N to the side at 2.22 Å (N–H···N 105°)", "H13": "1 N at 1.02 Å, facing 1 N at 2.12 Å (N–H···N 149°)", "N1 and N2": "2 C at 1.33 to 1.34 Å (117° apart)", "N3": "2 H at 1.01 and 1.02 Å (118° apart) and 1 C at 1.34 Å", "N4": "1 C at 1.30 Å and 1 N at 1.39 Å (C–N–N 117°)", "N5": "2 C at 1.35 and 1.46 Å and 1 N at 1.39 Å", "S1": "2 C at 1.77 and 1.82 Å (103° apart)", "S2": "1 C at 1.66 Å"}, "lowest_mixture_of_other_formulas": [{"formula": "(NH4)2S", "space_group": "Fm-3m", "share_of_atoms": 0.484, "formation_energy_eV_per_atom": -0.377, "structure_is_from": "OQMD"}, {"formula": "C", "share_of_atoms": 0.366}, {"formula": "C3H6N6", "space_group": "P2_1/c", "share_of_atoms": 0.116, "formation_energy_eV_per_atom": -0.23}, {"formula": "(NH4)2S5", "space_group": "P2_1/c", "share_of_atoms": 0.035, "formation_energy_eV_per_atom": -0.3, "structure_is_from": "the Materials Project"}], "energy_above_that_mixture_meV_per_atom": 237}, "measured": ["Measured at 290 K: a = 7.233 Å, b = 7.904 Å, c = 14.097 Å, α = 105.72°, β = 91.37° and γ = 93.86° (Olczak et al., Acta Crystallographica C, 2011; COD 2017956). The relaxed volume is 6.7% smaller. In the measured cell, the relaxed fractional coordinates put every atom but H within 0.21 Å of its measured place, and every H within 0.41 Å. A measured place of H is often rough, above all where it was found with X-rays, which hardly see H and put it too near the atom that it is bonded to."], "notes_on_the_results": {"notes": ["DFT reaches this structure both by itself and after a learned potential has taken the relaxation's first steps. No distortion of lower symmetry was looked for, except any that an order of spins or orbitals brings, so the crystal may be unstable against one.", "Its volume ends 7% smaller than in the measured structure from which it began. The calculation leaves out thermal and zero-point expansion.", "The strongest bonds, judged by their lengths, form separate C₁₄H₁₅N₅S₂ groups, and the shortest contact between those is H–N at 2.12 Å. Between atoms other than H it is N–N at 3.03 Å.", "No moments survive from a start with parallel spins.", "The band gap is indirect, from a point near k = (0.33, −0.4, 0.07) to the zone-boundary point k = (0, 0, 0.5). The least direct gap lies at a point near k = (−0.11, 0.11, 0.22). Here k is in the reciprocal axes of the conventional cell."]}, "run_times": {"relaxation_and_ground_state": ["The learned potential PET-MAD, first guess at the structure, which DFT may not use (72 atoms): 31 s on 4 vCPUs (Intel Xeon).", "r²SCAN+rVV10 single point, 2 runs (72 atoms, 12 k-points, spin-polarised): 13 to 28 s each on 16 vCPUs.", "r²SCAN+rVV10 relaxation, 4 runs (72 atoms): from 19 s to 80 s (both of those: 12 k-points, 16 steps) on 16 vCPUs, summing to 2.5 min.", "r²SCAN+rVV10 single point with band energies, 2 runs (72 atoms, 18 k-points): 41 s (bands at 82 k-points) and 52 s (bands at 95 k-points) on 16 vCPUs.", "Together these used 78 vCPU-minutes."]}}